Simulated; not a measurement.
{"formula": "CeSiO4", "space_group": "I4_1/amd", "property": "point defect", "of": {"defect": "Al on Si's site"}, "method": {"name": "r²SCAN supercell at one k-point, searched from several starting structures in PBEsol, corrected for its size, and set against HSE06's band edges", "program": "VASP 6.6.1, with our DFT code for the band edges and the permittivity, and pydefect 0.10.1 for the correction", "known_error": "Twenty-four acceptors' levels were 0.26 eV from measured ones on average, and mostly too deep, and localised holes were up to 0.8 eV too deep; formation energies were 0.5 eV off for Schottky and Frenkel pairs, nearly all in halides, and a like calculation of neutral oxygen vacancies was 0.8 eV off."}, "notes": ["Charges from +1 to −1 were calculated, in a supercell of 72 atoms whose images lie 9.9 Å apart. There, at one mean-value k-point, away from Γ, VASP relaxed nine defect structures with PBEsol, and then, with r²SCAN, the best at each charge that the defect held. A relaxation stops, often at its first step in the second functional, once it is predicted to gain under 4 meV more in the first or 8 meV in the second, and that gain is counted. One that runs out of steps may have up to 50 meV left. The size correction (after Kumagai and Oba) uses a static permittivity of 16 to 22 by axis.", "The remaining notes are on the crystal's structure and ground state.", "The gap in r²SCAN is typically 20 to 30% too narrow, by our tests."], "caution": "Some of these results are doubtful; see the notes after them.", "structure": {"origin_choice": 2, "cell": {"a": 6.996, "c": 6.234}, "sites": [["Ce", "4a", 0, 0.75, 0.125], ["Si", "4b", 0, 0.25, 0.375], ["O", "16h", 0, 0.0712, 0.2066]], "relaxed_in": "r²SCAN", "starting_structure": "a measured one from the Crystallography Open Database"}, "values": {"host_band_gap_eV": 3.18, "stable_charges": [1, 0, -1], "transition_levels": [{"charges": "+1/0", "above_valence_band_eV": null, "below_conduction_band_eV": null}, {"charges": "0/-1", "above_valence_band_eV": 0.44, "below_conduction_band_eV": 2.74, "kind": "hole localised at the defect"}], "formation_energy_with_fermi_level_at_valence_band_top_eV": {"+1": 2.7, "0": 2.7, "-1": 3.14}, "formation_energy_with_fermi_level_in_mid_gap_eV": 1.55, "growth_for_these_energies": {"favours_the_defect": "most", "chemical_potentials_from_elements_at_0_K_eV": {"Al": -6.64, "Si": -6.86}, "in_equilibrium_with": ["the phases into which the crystal would decompose, in its place", "O₂ gas at 1000 K and 1 bar", "solid SiO₂ from the Materials Project", "solid Al₂SiO₅ from the Materials Project"]}, "unpaired_electrons": {"+1": 0, "0": 1, "-1": 0}, "capture_of_a_carrier": {"charge_before": 0, "captures": "electron", "zero_phonon_line_eV": 2.74, "relaxation_energy_eV": 0.78, "mean_phonon_energy_meV": 50, "huang_rhys_factor": 15.5, "classical_barrier_to_nonradiative_capture_eV": 1.23, "emission_peak_if_radiative_eV": 1.96, "emission_width_at_300_K_eV": 0.54}}, "ground_state": {"method": "r²SCAN", "program": "our DFT code", "energy_above_hull_meV_per_atom": 22, "magnetic_order": "none"}, "notes_on_the_results": {"notes": ["Aligned by the mean electrostatic potential, HSE06's valence-band top lies 0.69 eV below r²SCAN's, and its conduction-band bottom 0.70 eV above r²SCAN's, whose gap is 1.80 eV with the supercell's settings. Unless it is said below, a deep level stays put while those edges move, so its depth changes by that edge's shift.", "The level (+1/0) isn't settled, since if the localised hole comes out too deep, it comes out too near the valence band. The crossing (+1/−1) doesn't depend on that, and lies 0.22 eV above the valence-band top. At the level (0/−1) the hole is localised on a single O (one with 1 Al and 2 Ce neighbours). Its energy is taken from the orbital that it empties, in the distorted cell with that orbital filled, since r²SCAN would spread it out, and moves with the valence-band top from r²SCAN to HSE06.", "At a charge of −1, it has 4 O at 1.75 Å, where Si had 4 O at 1.63 Å. At a charge of +1, it has 4 O at 1.67 to 1.75 Å, where Si had 4 O at 1.63 Å, and lies 0.4 Å off the site, and two O have formed a bond of 1.57 Å. At a charge of 0 the defect has the localised hole. 66% of its orbital is on one O. The O's bond to Al, of 1.74 Å, lengthens by 0.03 Å, and its 2 bonds to Ce, of 2.20 to 2.34 Å, lengthen by 0.16 Å.", "These energies put the crystal 22 meV per atom above its competing phases of other formulas, which is within the functional's error, so it is taken as level with them, which narrows the chemical potentials' range or fixes them.", "At a charge of 0 the defect can capture an electron from the conduction-band bottom, which frees 2.74 eV. The atoms then move, by 2.3 amu^½ Å in mass-weighted distance, and give 0.78 eV to phonons, so the emission peaks at 1.96 eV. Of that relaxation, 0.28 eV is the correction for the cell's size, mostly for the ions' polarisation beyond it. The motion and its forces are only those within the cell. By the forces that set off that motion, the phonons' mean energy is 50 meV, and so the Huang–Rhys factor is 16. That makes the band 0.47 eV wide at half its height in the cold, and 0.54 eV at 300 K. The two states' parabolas cross 1.2 eV up, which is the classical barrier to capture without light. Any error in HSE06's gap passes into these energies. Stiff modes rule the phonons' mean energy, so the Huang–Rhys factor is a lower bound. The electron is taken from its band's edge, though by this method it first traps itself in this crystal, by 0.44 eV, which would lower the zero-phonon line by as much. In our tests in GaN, this method's emission peaks were 0.15 to 0.9 eV too low.", "Much of the conduction-band bottom lies on Ce, whose 4f levels r²SCAN misplaces, so the defect's levels are less sure than usual.", "By this method a hole also traps itself in the perfect crystal, by perhaps 0.19 eV, so no more than the rest of its depth binds it to the defect.", "These numbers aren't settled, and are only for information. Counted from the valence-band top, the runs put the level (+1/0) at 0.00 eV.", "O₂ is taken as no richer than at 1000 K and 1 bar, and all else is at 0 K. With the Fermi level less than 0.04 eV below the conduction-band bottom its energy is below zero, so it would form until it had pushed the Fermi level back.", "The charge 0 is stable by only 0.22 eV, which is within this method's error, so it may not be stable at all. This Al has no valence electron left to give once the defect's charge is −1, so at +1 the further holes are on the host's atoms. Only the nearest neighbours are listed, so longer bonds may be left out. HSE06 often makes so wide a gap too narrow, by a few tenths of an eV or, in the widest, by over 2 eV, so levels may lie further from one edge or both than is given, and one just inside the true gap may be missed. The edges' error also passes into the formation energies of charged states, and of those with a shallow or localised carrier."]}, "run_times": {"this_property": ["Our DFT code, r²SCAN single point (12 atoms, 4×4×4 k-mesh): 7 s on 4 vCPUs (Intel Xeon 6975P-C).", "Our DFT code, HSE06 single point with band energies (12 atoms, 4×4×4 k-mesh, bands at 3 k-points): 31 s on 16 vCPUs (Intel Xeon).", "Our DFT code, r²SCAN single point with band energies (12 atoms, 5×5×5 k-mesh, bands at 4 k-points): 8 s on 4 vCPUs (Intel Xeon).", "Our DFT code, r²SCAN DFPT Γ-point phonons, permittivity and Born charges with their ground state (12 atoms, 5×5×5 k-mesh, 6×6×6 k-mesh for the field's response in a reduced basis, 12×12×12 k-mesh for the sum of the electric susceptibility): 4.5 min on 16 vCPUs (Intel Xeon).", "pydefect, finite-size charge corrections, 14 runs: 2 to 4 s each on 4 vCPUs (AMD EPYC), summing to 33 s.", "Its runs, timed or not, include those on the perfect crystal, and any on an element, but not those behind its hull of competing phases."]}}